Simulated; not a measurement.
{"formula": "BaSr3Ti4O12", "space_group": "I4mm", "property": "pair of antisites", "of": {"defect": "Ba and Sr on each other's sites", "charge": 0}, "method": {"name": "r²SCAN supercell, relaxed in a fixed cell", "program": "dft", "known_error": "It wasn't checked against measurement; in seven tests a larger cell changed it by up to 0.34 eV, and may change it by more where the two atoms aren't neighbours or leave their sites."}, "notes": ["Two nearby atoms of unlike elements, from among Ba, Sr and Ti, were exchanged in a supercell of 80 atoms that repeats every 11.1 Å, and all atoms were relaxed in the fixed cell.", "Only the neutral defect was calculated, though in a crystal with a gap a charged one may cost less.", "An element's sites are numbered in the order in which the structure lists them.", "The remaining notes are on the crystal's structure and ground state.", "The gap in r²SCAN is typically 20 to 30% too narrow, by our tests."], "structure": {"cell": {"a": 7.844, "c": 7.927}, "sites": [["Ba", "2a", 0, 0, 0.0004], ["Sr", "2a", 0, 0, 0.4955], ["Sr", "4b", 0, 0.5, 0.4962], ["Ti", "8c", 0.2497, 0.2497, 0.744], ["O", "8c", 0.2472, 0.2472, 0.5089], ["O", "8d", 0.2512, 0, 0.2589], ["O", "8d", 0.2527, 0, 0.7565]], "relaxed_in": "r²SCAN", "starting_structure": "an ordered model of a disordered alloy, made by putting other elements into a structure from the Materials Project or the Crystallography Open Database and relaxing it with the learned potential PET-OMat"}, "values": {"energy_to_exchange_two_nearby_atoms_eV": -0.02}, "ground_state": {"method": "r²SCAN", "program": "dft", "energy_above_hull_meV_per_atom": 5, "magnetic_order": "none"}, "notes_on_the_results": {"notes": ["The cheapest pair is Ba–Sr2 (3.92 Å), whose exchange takes −0.02 eV. Since that is below zero, the crystal is lower with some atoms exchanged than in this order.", "The mean distance to the atoms that were nearest to each site goes from 2.81 to 2.77 Å with Sr on Ba's site (12 O) and from 2.78 to 2.81 Å with Ba on Sr2's site (12 O).", "The crystal's gap in r²SCAN is 2.26 eV, and the swap leaves no level deep in it, and no free electrons or holes.", "A learned potential (PET-OMat) gave DFT its first guesses, and found no other low minimum by pushing the atoms around this pair, leaving aside any in which it goes back. Also relaxed: Ba–Sr1 (3.92 Å), 0.01 eV higher; Ba–Sr1 (4.00 Å), 0.01 eV higher. Further pairs were relaxed only with that potential, which puts Sr2–Ti (3.40 Å), Ba–Ti (3.38 Å), Sr2–Ti (3.42 Å) and 3 more higher, though it can misrank them."]}, "run_times": {"this_property": ["The learned potential PET-OMat, relaxations of a supercell with an antisite pair (80 atoms, 9 defect positions): 67 s on 16 vCPUs (AMD EPYC).", "r²SCAN relaxation in a fixed cell, 4 runs (80 atoms, 2×2×2 k-mesh): from 22 s (4 steps) to 45 s (5 steps) on 16 vCPUs (AMD EPYC), summing to 2.0 min.", "r²SCAN single point, 9 runs (80 atoms): from 21 s (16 k-points) to 38 s (2×2×2 k-mesh, spin-polarised) on 16 vCPUs (AMD EPYC), summing to 4.4 min.", "r²SCAN single point, 2 runs (20 atoms): 15 s (4×4×4 k-mesh) and 15 s (32 k-points) on 4 vCPUs (AMD EPYC).", "Together these used 2.0 vCPU-hours.", "Its runs, timed or not, include those on the perfect crystal."]}}